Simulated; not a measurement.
{"formula": "MnAu5Sb", "space_group": "P4/mmm", "property": "Mössbauer parameters", "of": {"nucleus": "197Au"}, "method": {"name": "r²SCAN", "program": "dft", "known_error": "Those of linear gold(I) were 11 to 38% too small, and those of square-planar gold(III) up to 1.9 mm/s off, most of all where the measured one is near zero. These runs use the DFT code's usual PAW data, as the ground state did."}, "notes": ["The hyperfine field rests on the calculated magnetic order, leaves out its orbital and dipolar parts, which can be as large, and isn't given as a value. It has hardly been tested at this nucleus, and may be several times off.", "Spin–orbit coupling is left out, which can move the gradients at and beside Au and Sb. In our tests it moved some heavy elements' by next to nothing, and Bi's in Bi₂Se₃ by over half.", "The gradients are those of the magnetic state, whose order, uneven filling of the orbitals or slight distortion can give a site a gradient or an asymmetry that the structure's symmetry forbids.", "A range runs over a site's atoms, which the magnetic state makes differ.", "The remaining notes are on the crystal's structure and ground state.", "r²SCAN can give a metal moments that are too large, or that the real one lacks, and can choose the wrong order."], "caution": "Some of these results are doubtful; see the notes after them.", "values": {"sites": {"Au1": {"isomer_shift_mm_per_s": null, "quadrupole_splitting_mm_per_s": -0.55, "Vzz_1e21_V_per_m2": -5.22, "asymmetry": 0.08, "Vzz_axis": "along c", "contact_hyperfine_field_T": null}, "Au2": {"isomer_shift_mm_per_s": null, "quadrupole_splitting_mm_per_s": {"from": 0.55, "to": 0.57}, "Vzz_1e21_V_per_m2": 4.99, "asymmetry": {"from": 0.56, "to": 0.66}, "Vzz_axis": "along c", "contact_hyperfine_field_T": null}}}, "structure": {"cell": {"a": 4.092, "c": 8.156}, "sites": [["Mn", "1a", 0, 0, 0], ["Au", "1c", 0.5, 0.5, 0], ["Au", "4i", 0, 0.5, 0.2485], ["Sb", "1d", 0.5, 0.5, 0.5]], "relaxed_in": "r²SCAN", "starting_structure": "a calculated one from the Alexandria database"}, "ground_state": {"method": "r²SCAN", "program": "dft", "energy_above_hull_meV_per_atom": 84, "magnetic_order": "antiferromagnetic"}, "notes_on_the_results": {"notes": ["The parameters are for atoms at rest. Velocities are for the γ ray of 77.3 keV. The splitting has the sign of eQVzz, for the ground level's tabulated quadrupole moment Q of +547 mb (Stone, IAEA, INDC(NDS)-0833, 2021). A site's number counts its element's sites in the structure's order.", "At Au1 the isomer shift comes out as +1.16 mm/s.", "At Au1, a coarser mesh of k-points changes the quadrupole splitting by 0.05 mm/s.", "At Au1 the calculation gives a contact hyperfine field of zero.", "At Au2 the isomer shift comes out as +1.47 mm/s.", "At Au2, a coarser mesh of k-points changes the quadrupole splitting by 0.03 mm/s.", "At Au2 the calculation gives a contact hyperfine field of size 0.0 to 40.1 T.", "By Löwdin's projections in the DFT code, Au1's d orbitals hold 9.73 electrons, and dxy + dx²−y² − (dxz + dyz)/2 − dz² is 0.00, with z along the axis of Vzz; Au2's d orbitals hold 9.72 electrons, and dxy + dx²−y² − (dxz + dyz)/2 − dz² is +0.01, with z along the axis of Vzz. These counts move charge from anions to cations, so they compare only between sites with like neighbours, and to about 0.03 electron. A positive imbalance makes Vzz more positive, but uneven p orbitals, which aren't counted, often outweigh it.", "The isomer shift is against a source in Pt, from the density at the nucleus by a straight line that is fitted to the measured shifts of 12 sites. It misses those by nearly a fifth of their range, so the shift isn't given as a value.", "The remaining notes are on the crystal's structure and ground state.", "In its magnetic order, a distortion strains the crystal by up to 0.2%, which is averaged out in the structure that is given."]}, "run_times": {"this_property": ["r²SCAN single point with electric field gradients (14 atoms, 720 k-points, spin-polarised): 2.1 min on 16 vCPUs (Intel Xeon).", "r²SCAN single point with electric field gradients on a coarser k-mesh as a check (14 atoms, 350 k-points, spin-polarised): 82 s on 16 vCPUs (Intel Xeon).", "r²SCAN single point (14 atoms, 360 k-points, spin-polarised): 68 s on 16 vCPUs (AMD EPYC).", "Together these used 74 vCPU-minutes."]}}